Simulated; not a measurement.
{"material": "amorphous Ta₈₃Bi₁₇ oxide", "family": "optical oxide films and glasses", "design": {"base": "Ta", "second": "Bi", "second_percent": 17, "third": null, "third_percent": 0, "fourth": null, "fourth_percent": 0}, "nominal_atomic_percent": {"Bi": 5.11, "O": 69.97, "Ta": 24.92}, "method": "The learned potential PET-MAD-S 1.6 cooled 6 melts of about 100 atoms (starting temperature 4100 to 4500 K) at 91 to 98 K/ps, with its pressure corrected to DFT's, to 45% of their starting temperature, and then to 300 K in a few ps. r²SCAN+rVV10 then relaxed each glass's atoms and volume at 0 K. Springs kept the hot anions from pairing. So fast a quench leaves more disorder than a real glass has, and the composition may really crystallise or unmix. VASP then calculated the cells in r²SCAN+rVV10 at one k-point, without spin. A cell counts as relaxed if no force is over 0.15 eV/Å. A learned potential proposes how the ions follow a strain or a field, and directions in which it slides are pinned. That can leave one cell's modulus a fifth too high. The moduli are Voigt's averages, an upper bound. Neighbours are counted within 1.32 times the cation's usual distance to its three nearest anions, and their means are over the cations. The mean bond length averages each kind of bond's median. The formation energy is from the elements' crystals and molecules, whose runs had their own cutoff and k-meshes, with no correction. The electrons' responses are plain r²SCAN's. ε∞ and the Born charges are from our DFT code, by perturbation theory on a 3×3×3 mesh, and the ions' part of κ from its r²SCAN+rVV10 forces at one k-point. For the charges and the ions' part, our DFT code first relaxed each cell's atoms and volume again, in r²SCAN+rVV10. ε∞, the other values and any relaxed structure shown are of the cells as VASP had relaxed them. The spectrum is VASP's, of independent electrons on a 2×2×2 mesh, with the empty bands raised by HSE06's shift. Tauc's line is fitted where α is 30,000 to 200,000 per cm, and no gap is given where it ends well below the cells' lowest transitions. The index is at 633 nm, from our DFT code's ε∞, with that spectrum's dispersion.", "check_against_measurements": {"summary": "Against measurements on dense films and bulk glasses of oxides and oxynitrides, this method's mean error, and its root-mean-square error in a change, were: density 1% low and 5% (45 cases); Young's modulus 18% low and 21% (29 cases); index 1% high and 3% (34 cases); dielectric constant κ 3% low and 37% (76 cases); Tauc gap 13% low and 23% (31 cases, and 1 with no value). Over amorphous materials of all sorts, they were 1% high and 2% for 50 bond lengths, and 1% high and 13% for 53 coordination numbers. No formation energy or thermal conductivity was compared. Those cases had ε∞, the Born charges and the forces from VASP, so the index and κ with our DFT code's haven't been compared with measurements.", "properties": {"density": {"bar": "met", "least_change_taken_as_resolved": "12%"}, "Young's modulus": {"bar": "missed, with an error in a change of 21% (23% among films), against a bar of 11% and 64% for predicting no change", "least_change_taken_as_resolved": "26%"}, "refractive index": {"bar": "missed, with an error in a change of 4.1% among films, against a bar of 3.5% and 19% for predicting no change", "least_change_taken_as_resolved": "7%"}, "dielectric constant κ": {"bar": "missed, with an error in a change of 37% (45% among films), against a bar of 15% and 90% for predicting no change", "least_change_taken_as_resolved": "57%"}, "Tauc gap": {"bar": "missed, with an error in a change of 23%, against a bar of 9% and 39% for predicting no change", "least_change_taken_as_resolved": "26%"}, "mean bond length": {"bar": "missed, with an error in a change of 2.7% among films, against a bar of 2% and 22% for predicting no change", "least_change_taken_as_resolved": "4%"}, "mean coordination number": {"bar": "missed, with an error in a change of 13% (15% among films), against a bar of 10% and 69% for predicting no change", "least_change_taken_as_resolved": "17%"}}}, "density_g_per_cm3": {"mean": 7.767, "standard_error": 0.075, "cells": 6}, "youngs_modulus_gpa": {"mean": 80.416, "standard_error": 6.834, "cells": 5}, "refractive_index": {"mean": 2.158, "standard_error": 0.021, "cells": 4}, "static_dielectric_constant": {"mean": 20.238, "standard_error": 0.84, "cells": 4}, "tauc_gap_ev": {"mean": 4.513, "standard_error": 0.046, "cells": 4}, "mean_coordination": {"mean": 5.7, "standard_error": 0.077, "cells": 6}, "mean_bond_length_angstrom": {"mean": 2.022, "standard_error": 0.011, "cells": 6}, "formation_energy_ev_per_atom": {"mean": -2.825, "standard_error": 0.006, "cells": 6}, "reuss_lower_bound_on_youngs_modulus_gpa": 67.802, "neighbours": {"Bi": {"O": {"number": 5.7, "median_distance_angstrom": 2.32}}, "O": {"Bi": {"number": 0.407, "median_distance_angstrom": 2.32}, "Ta": {"number": 2.036, "median_distance_angstrom": 1.962}}, "Ta": {"O": {"number": 5.7, "median_distance_angstrom": 1.962}}}, "spectrum": {"note": "Near and below the gap it includes the defect states that so fast a quench leaves.", "photon_energy_ev": [3.5, 4.0, 4.5, 5.0, 5.5, 6.0, 6.5, 7.0, 7.5], "epsilon_2": [0.0, 0.0, 0.064, 0.722, 2.683, 4.866, 5.88, 6.059, 5.736]}, "notes_on_the_results": {"remarks": ["Cell 6 gave no elastic constants. They came out unstable, which this method's noise can cause.", "HSE06's highest filled and lowest empty levels at Γ, which may be a defect's, lie 4.41, 4.37, 4.39, 4.20 eV apart in the cells. It puts the six levels on each side of the gap 0.98 eV further apart, on average, than r²SCAN does.", "Tauc's line is fitted to the cells' mean r²SCAN spectrum of independent electrons, raised by that much, where α is 30,000 to 200,000 cm⁻¹. α first reaches 10,000 cm⁻¹ at 4.60 eV and 100,000 cm⁻¹ at 5.15 eV.", "The cells' own indices are 2.138, 2.111, 2.206, 2.175, and those cells' mean density is 7.737 g/cm³."]}, "run_times": ["r²SCAN response to a field in our DFT code, 8 runs (100 atoms): 42 to 64 s each on one H100.", "r²SCAN+rVV10 relaxation in our DFT code, 4 runs (100 atoms): 104 to 202 s each on 8 vCPUs (AMD EPYC, Intel Xeon).", "r²SCAN+rVV10 force constants in our DFT code, along moves proposed by the learned potential PET-MAD-S 1.6, 4 runs (100 atoms): 205 to 943 s each on 8 vCPUs (AMD EPYC, Intel Xeon)."]}